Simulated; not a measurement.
{"formula": "Ca2Ir4PtB4", "space_group": "Fmmm", "property": "relaxed structure and formation energy", "method": {"name": "r²SCAN", "program": "our DFT code", "known_error": "On alloys and other crystals with few anions or none in our tests, it missed measured formation enthalpies by 0.05 eV per atom and volumes by 1.5% on average. Its competing phases and elements may have used any of our builds. Put on one zero, their energies agreed within 0.13 meV per atom in nine of ten, but about one magnetic run in fifty ended in another state."}, "notes": ["A learned potential took the relaxation's first steps, and DFT finished it. No distortion of lower symmetry was looked for, except any that an order of spins or orbitals brings, so the crystal may be unstable against one.", "The values with spin–orbit coupling rest on a further run, with no atom moved. All the others leave it out. In our tests on six compounds, our DFT code and VASP differed by 0.01 eV per atom on average in the coupling's effect on the formation energy.", "The hull is built from a list of measured and predicted phases of these elements, in the same method. Most of those were relaxed by a learned potential and then loosely by DFT, which in a few left the potential's cell as it was.", "In our tests the cohesive energies of 22 transition metals missed by 0.4 eV per atom on average, and a compound carries its elements' errors in proportion.", "The states at the Fermi level are averaged over about 0.1 eV.", "A label such as Ir1 counts that element's sites, in the structure's order.", "Our list of phases has no other structure of this formula, so none was compared."], "structure": {"cell": {"a": 5.543, "b": 9.795, "c": 11.314}, "sites": [["Ca", "8i", 0, 0, 0.3588], ["Ir", "8e", 0.25, 0.25, 0], ["Ir", "8f", 0.25, 0.25, 0.25], ["Pt", "4a", 0, 0, 0], ["B", "16m", 0, 0.1628, 0.1314]], "relaxed_in": "r²SCAN", "before_relaxation": {"source": "a calculated one, made by putting other elements into a structure from the Materials Project or the Crystallography Open Database and relaxing it with the learned potential PET-OMat", "space_group": "Fmmm", "cell": {"a": 5.562, "b": 9.921, "c": 11.344}, "sites": [["Ca", "8i", 0, 0, 0.3576], ["Ir", "8e", 0.25, 0.25, 0], ["Ir", "8f", 0.25, 0.25, 0.25], ["Pt", "4a", 0, 0, 0], ["B", "16m", 0, 0.1625, 0.1311]]}}, "values": {"formation_energy_eV_per_atom": -0.731, "energy_above_hull_meV_per_atom": 9, "cohesive_energy_eV_per_atom": 6.47, "band_gap_eV": 0.0, "states_at_fermi_level_per_eV_per_atom": 0.08, "unenhanced_sommerfeld_coefficient_mJ_per_K2_per_mol_of_atoms": 0.2, "density_g_per_cm3": 11.76, "volume_Å3_per_atom": 13.96, "magnetic_order": "none", "formation_energy_with_spin_orbit_eV_per_atom": -0.714, "band_gap_with_spin_orbit_eV": 0.0, "states_at_fermi_level_with_spin_orbit_per_eV_per_atom": 0.08, "dimensions_of_bonding": 3, "is_polar": false, "nearest_neighbours_Å": {"Ir–B": 2.11, "Pt–B": 2.18, "Ca–B": 3.03}, "neighbours": {"Ca": "8 B (2 at 3.03, 4 at 3.20 and 2 at 3.30 Å), 8 Ir (4 at 3.07 and 4 at 3.24 Å), 3 Ca (1 at 3.19 and 2 at 3.71 Å) and 2 Pt at 3.20 Å", "Ir1": "4 B at 2.20 Å, 4 Ir (2 at 2.77 and 2 at 2.83 Å), 2 Pt at 2.81 Å and 4 Ca at 3.24 Å", "Ir2": "4 B at 2.11 Å, 4 Ir (2 at 2.77 and 2 at 2.83 Å) and 4 Ca at 3.07 Å", "Pt": "4 B at 2.18 Å, 4 Ir at 2.81 Å and 4 Ca at 3.20 Å", "B": "4 Ir (2 at 2.11 and 2 at 2.20 Å), 1 Pt at 2.18 Å and 4 Ca (1 at 3.03, 2 at 3.20 and 1 at 3.30 Å)"}, "lowest_mixture_of_other_formulas": [{"formula": "CaIr2B2", "space_group": "Fddd", "share_of_atoms": 0.606, "formation_energy_eV_per_atom": -0.779, "structure_is_from": "the Materials Project"}, {"formula": "Ca3Ir8B6", "space_group": "Fmmm", "share_of_atoms": 0.258, "formation_energy_eV_per_atom": -0.702, "structure_is_by_analogy": true}, {"formula": "CaPt6B2", "space_group": "P6/mmm", "share_of_atoms": 0.136, "formation_energy_eV_per_atom": -0.641, "structure_is_by_analogy": true}], "energy_above_that_mixture_meV_per_atom": 9}, "notes_on_the_results": {"notes": ["The formation energy is relative to fcc Ca, fcc Ir, fcc Pt and α-rhombohedral B.", "No lower state came from starting with parallel spins.", "Its electrons could fill whole bands, but these overlap the next by at least 0.75 eV."]}, "run_times": {"relaxation_and_ground_state": ["The learned potential PET-MAD, first guess at the structure, which DFT may not use (11 atoms): 14 s on 4 vCPUs (AMD EPYC).", "Our DFT code, r²SCAN single point, 4 runs (11 atoms): from 11 s (240 k-points, light settings) to 19 s (240 k-points, spin-polarised, light settings) on 4 vCPUs (AMD EPYC), summing to 61 s.", "Our DFT code, r²SCAN single point (11 atoms, 675 k-points): 9 s on 16 vCPUs (AMD EPYC).", "Our DFT code, r²SCAN relaxation (11 atoms, 256 k-points, 5 steps): 9 s on 16 vCPUs (AMD EPYC).", "Our DFT code, r²SCAN single point with band energies, 2 runs (11 atoms, 7×7×7 k-mesh): 11 s (bands at 258 k-points) and 13 s (bands at 820 k-points) on 16 vCPUs (AMD EPYC).", "Our DFT code, r²SCAN single point with band energies (11 atoms, 7×7×7 k-mesh, bands at 12 k-points): 12 s on 4 vCPUs (AMD EPYC).", "Our DFT code, r²SCAN single point with density of states (11 atoms, 162 k-points, 1,296-point k-mesh for the density of states): 11 s on 16 vCPUs (AMD EPYC).", "Our DFT code, r²SCAN+SOC single point with density of states (11 atoms, 162 k-points, 1,296-point k-mesh for the density of states): 33 s on 16 vCPUs (AMD EPYC).", "Together these used 29 vCPU-minutes."]}}